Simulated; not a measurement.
{"title": "HF turning OH into H₂O, on bare α-Al₂O₃(1-102) (after 1 HF)", "sort": "an anion's removal by an acid", "process": "chemical etching, by neutral molecules or atoms in a vacuum, with no ions, light or solvent", "equation": "*Al + *OH + HF(g) → *Al–F + H₂O(g)", "notation": "A star marks an atom that is bound to the rest of the solid, a dot a dangling bond, and (g) one molecule or atom in the gas. A cation is written with every halogen that touches it, shared ones included, and without its other anions, so that isn't its valence.", "surface": "bare α-Al₂O₃(1-102). The surface had already been through *Al + *O + HF(g) → *Al–F + *O–H. Each earlier step gave the lowest such product that a search found, whatever its barrier.", "molecules": ["HF, hydrogen fluoride"], "series": [{"series": "A molecule parts over two of the surface's atoms (the etchant: HF; the proton's relay: none; the earlier steps: 1 × HF on one anion; the atoms to which its halves are drawn: a cation and OH)", "what_changes": "the surface and its site", "here": "bare α-Al₂O₃(1-102); Al and OH"}, {"series": "A molecule parts over two of the surface's atoms (the etchant: HX; the proton's relay: none; the surface: bare α-Al₂O₃(1-102); the earlier steps: 1 × HX on one O; the atoms to which its halves are drawn: Al and OH)", "what_changes": "the halogen X", "here": "F"}], "method": {"slab": "The slab was cut from the bulk crystal, with 3 layers of five planes, of which the lowest is held. Its back is bare and relaxed. For this record DFT relaxed all but the 50 held atoms of the slab's 152 (Al₆₀HO₉₀F), in a periodic cell of 10.80 by 11.29 Å at 87° (1.22 nm²) that is 25 Å high. The cell's sides and the held atoms' places were set beforehand, with our DFT code, another plane-wave PAW code.", "dft": "Plane-wave PAW DFT in VASP 6.6.1, with a cutoff of 500 eV, the Γ point alone, Gaussian smearing of 0.01 eV and a dipole correction. Each gas is one molecule in a box, at the same cutoff. The PAW datasets are VASP's Al, F_GW_new, H_GW and O_GW_new, whose projectors are applied in real space on slabs. Structures were converged on r²SCAN+rVV10's own forces, to 0.03 eV/Å unless a doubt says otherwise, by our optimiser, in which a learned potential only chooses the next point. Each energy is then a single point from a fresh start, with its total moment held at a whole number. Where a closed shell on a slab had orbitals that polarise easily, or a narrow gap, a start with opposed moments was tried too, and a triplet if that won, if the gap was narrow or, in r²SCAN+rVV10, if one atom had filled and empty levels close together. A molecule with a small gap was tried at other total moments. Other methods began from r²SCAN+rVV10's moments, and on a slab kept an open shell's total. The lowest state is given, and that search can miss a lower one. The values in HSE06-D3(BJ), rev-vdW-DF2 and RPBE are such single points on r²SCAN+rVV10's structures, and not those methods' own minima or saddles. RPBE has no dispersion term, so can put a state that dispersion binds, as it does a large adsorbed molecule, far too high. Short launches in RPBE start each run, seed its spins, and print the charges of r²SCAN+rVV10's orbitals, which they then hold still. Their energies and forces, of which VASP can warn, aren't used. HSE06's exact exchange is on VASP's coarser grid (PRECFOCK = Fast), which by an estimate puts about 1% of such cases off by 0.02 to 0.05 eV, or over 10% of a small value.", "search": "Paths were searched with the potential PET-MAD (PET-MAD-S 1.6, learned from r²SCAN without spin), with D3(BJ) added. From 4 choices of reacting atoms it relaxed 101 poses with the bonds half made, tried to climb from 7 of them to saddles, and drove the bonds from 10 other starts, and found 3 paths, repeats included. The choices were of these sorts: over two bonded atoms; over two atoms that aren't bonded. 5 of the lowest paths were then tried in DFT. The record gives one that runs downhill from the gas if there is one, and otherwise the lowest, preferring those without side reactions. Each saddle has a negative curvature in DFT, and was followed down on both sides. A lower path, or another reaction altogether, may exist. Any barrier between the gas and the path's start wasn't searched for in DFT. Beside those counts, a second search from 26 new starts, with another learned potential, offered DFT two further paths. The lowest product was also sought by a second search, from new starts.", "zero_point_terms": "They are harmonic, from the vibrations of 17 atoms at and around the reacting bonds, with all the others held. DFT's are from central differences of 0.03 Å, which soften the turning of an X–H, so that a free H₂'s or HF's reads up to about 200i cm⁻¹. "}, "known_errors": ["This sort of step hasn't been checked against measurements. Where 17 saddles from the same search were set against experiments, mostly for small molecules on silicon and metals, r²SCAN+rVV10's energy from the gas was off by 0.38 eV on average (70% of their mean size), and too low in 16. These checks, and any counts of repeated searches, are from calculations in our DFT code, another code. The quickest 26 of 28 steps that were searched afresh in both codes had the same sort of outcome, though in one a search found only a part of the path. Their r²SCAN+rVV10 barriers and other energies differed by a mean 0.018 eV (under 2%), and by at most 0.05 eV but for two reaction energies (0.13 and 0.28 eV), whose searches probably found different products. The other 2 weren't compared.", "In a random 44 steps with a whole barrier, a harder search from another seed moved that by a mean 0.04 eV (3%), and lowered no highest saddle by over 0.05 eV, but in two it found only a barrier 0.3 or 0.5 eV (5 or 48%) higher. Of eight with a partial or stray path, it lowered one by 1.05 eV (75% of those barriers' mean). Of 11 with no barrier, it gave a saddle in one. ", "Energies are electronic ones, extrapolated to no smearing, with no zero-point, thermal or entropy terms and no spin–orbit coupling. They hold for this slab and coverage, and the slab's size wasn't varied for this case.", "A surface that earlier steps prepared may not be in its lowest form. "], "doubts": ["Some of these results are doubtful; see the notes after them."], "reacting_bonds": {"mechanism_searched": "The molecule's F goes to Al. Its H goes to OH, which leaves as H₂O.", "site_and_mechanism": "over two bonded atoms", "bonds_to_form": ["Al136–F153", "O141–H154"], "bonds_to_break": ["F153–H154"], "bonds_free_to_break_or_stay": ["O141–Al111", "O141–Al131", "O141–Al136"]}, "outcome": "One saddle was found on the path. The step's largest rise is from the path's start to the products apart.", "values": [{"quantity": "barrier", "definition": "The energy of the saddle less that of the path's start.", "eV": {"r²SCAN+rVV10": 1.09, "HSE06-D3(BJ)": 1.09, "rev-vdW-DF2": 1.0, "RPBE": 0.83}, "agreement": "The slab's 3 methods with dispersion span 0.09 eV, or 8% of r²SCAN+rVV10's value.", "zero_point_term_to_add_eV": {"r²SCAN+rVV10": -0.04}}, {"quantity": "saddle's energy from the gas", "definition": "The energy of the saddle less that of the reactants apart. It's negative where the saddle lies below the gas's level.", "eV": {"r²SCAN+rVV10": -0.45, "HSE06-D3(BJ)": -0.31, "rev-vdW-DF2": -0.33, "RPBE": -0.01}, "agreement": "The slab's 3 methods with dispersion agree on the sign, and span 0.14 eV, or 31% of r²SCAN+rVV10's value.", "zero_point_term_to_add_eV": {"r²SCAN+rVV10": 0.02}}, {"quantity": "reverse barrier", "definition": "The energy of the saddle less that of the path's end.", "eV": {"r²SCAN+rVV10": 0.23, "HSE06-D3(BJ)": 0.22, "rev-vdW-DF2": 0.25, "RPBE": 0.31}, "agreement": "The slab's 3 methods with dispersion span 0.03 eV, or 13% of r²SCAN+rVV10's value.", "zero_point_term_to_add_eV": {"r²SCAN+rVV10": -0.07}}, {"quantity": "largest rise", "definition": "Each method's own largest rise from one state to a later one, between the reactants and the products, among the states that it calculated. In r²SCAN+rVV10 it's from the path's start to the products apart. In r²SCAN+rVV10 its surface after the step lies 1.80 eV above the lowest product found, so a better way to the gas may need up to that much less.", "eV": {"r²SCAN+rVV10": 3.43, "HSE06-D3(BJ)": 3.28, "rev-vdW-DF2": 2.97, "RPBE": 1.86}, "agreement": "The slab's 3 methods with dispersion span 0.46 eV, or 13% of r²SCAN+rVV10's value.", "zero_point_term_to_add_eV": {"r²SCAN+rVV10": -0.11}}, {"quantity": "adsorption energy", "definition": "The energy of the path's start less that of the reactants apart. It's negative where the gas binds, before it reacts. Only places near the reacting sites were searched.", "eV": {"r²SCAN+rVV10": -1.55, "HSE06-D3(BJ)": -1.39, "rev-vdW-DF2": -1.33, "RPBE": -0.84}, "agreement": "The slab's 3 methods with dispersion agree on the sign, and span 0.22 eV, or 14% of r²SCAN+rVV10's value. RPBE, without dispersion, has the same sign as r²SCAN+rVV10.", "zero_point_term_to_add_eV": {"r²SCAN+rVV10": 0.06}}, {"quantity": "reaction energy", "definition": "The energy of the products apart less that of the reactants apart. It's negative where the step releases energy. The surface after was relaxed from this path's end, and may not be in its lowest form.", "eV": {"r²SCAN+rVV10": 1.88, "HSE06-D3(BJ)": 1.89, "rev-vdW-DF2": 1.64, "RPBE": 1.02}, "agreement": "The slab's 3 methods with dispersion agree on the sign, and span 0.25 eV, or 13% of r²SCAN+rVV10's value. RPBE, without dispersion, has the same sign as r²SCAN+rVV10.", "zero_point_term_to_add_eV": {"r²SCAN+rVV10": -0.05}}, {"quantity": "reaction energy to the lowest product found", "definition": "The same equation's energy, to the lowest product of a separate search over sites and conformers, which a learned potential proposed and DFT relaxed. No path to that product was calculated. This case's series take this value. Its route or site: over two bonded atoms. In it Al111 is bonded to O99, O101, O129, O106, O124 and F151; Al131 is bonded to F151, O146, O101, O121 and O126; Al136 is bonded to F153, O147, O130, O124, F151 and O106; F153 is bonded to Al136. The lowest product also has Al111–F151, Al131–F151 and Al136–F151 formed, and Al134–F151 parted, which its energy includes.", "eV": {"r²SCAN+rVV10": 0.08, "HSE06-D3(BJ)": 0.13, "rev-vdW-DF2": 0.13, "RPBE": -0.06}, "agreement": "The slab's 3 methods with dispersion agree on the sign, and span 0.05 eV. RPBE, without dispersion, has the opposite sign to r²SCAN+rVV10."}, {"quantity": "reaction energy before anything leaves", "definition": "The energy of the path's end less that of the reactants apart.", "eV": {"r²SCAN+rVV10": -0.68, "HSE06-D3(BJ)": -0.53, "rev-vdW-DF2": -0.58, "RPBE": -0.31}, "agreement": "The slab's 3 methods with dispersion agree on the sign, and span 0.15 eV, or 22% of r²SCAN+rVV10's value. RPBE, without dispersion, has the same sign as r²SCAN+rVV10.", "zero_point_term_to_add_eV": {"r²SCAN+rVV10": 0.09}}, {"quantity": "desorption energy of what leaves", "definition": "The energy of the products apart less that of the path's end. It includes the surface's relaxation afterwards, and no barrier to it was searched for. In r²SCAN+rVV10 its surface after the step lies 1.80 eV above the lowest product found, so a better way to the gas may need up to that much less.", "eV": {"r²SCAN+rVV10": 2.56, "HSE06-D3(BJ)": 2.42, "rev-vdW-DF2": 2.22, "RPBE": 1.33}, "agreement": "The slab's 3 methods with dispersion agree on the sign, and span 0.34 eV, or 13% of r²SCAN+rVV10's value. RPBE, without dispersion, has the same sign as r²SCAN+rVV10.", "zero_point_term_to_add_eV": {"r²SCAN+rVV10": -0.14}}], "rate_constants": {"about": "log₁₀ of rates in s⁻¹ over one saddle at one site, by harmonic transition-state theory. Each takes its method's energies, and r²SCAN+rVV10's quantum vibrations of the atoms that the zero-point terms cover, with those under 50 cm⁻¹ raised to that. The spread is that of the methods with dispersion. It isn't the whole error, since tunnelling, other paths, anharmonic motion and the other atoms' entropy are left out. None is given where a barrier is too low for the theory, or from a molecule that the method binds by under 3kT. They haven't been checked against measurements, and aren't rates of growth or etching.", "tables": [{"of": "From the gas over the saddle. It's for a free site and an ideal gas at 1 Torr, and holds while adsorbed molecules mostly desorb again. None is given where they would mostly fill the site. The products lie above this saddle, so the whole step can be far slower.", "rates": [{"celsius": 600, "log10_per_second": {"r²SCAN+rVV10": null, "HSE06-D3(BJ)": 4.3, "rev-vdW-DF2": 4.5, "RPBE": 2.6}}]}, {"of": "From the path's start over the saddle. The molecule can desorb instead, so this doesn't rank gases by how readily they react. The products lie above this saddle, so the whole step can be far slower.", "rates": [{"celsius": 25, "log10_per_second": {"r²SCAN+rVV10": -4.9, "HSE06-D3(BJ)": -4.8, "rev-vdW-DF2": -3.2, "RPBE": -0.4}, "spread_in_decades": 1.7}, {"celsius": 250, "log10_per_second": {"r²SCAN+rVV10": 3.0, "HSE06-D3(BJ)": 3.1, "rev-vdW-DF2": 3.9, "RPBE": 5.5}, "spread_in_decades": 0.9}, {"celsius": 600, "log10_per_second": {"r²SCAN+rVV10": 7.2, "HSE06-D3(BJ)": 7.2, "rev-vdW-DF2": 7.7, "RPBE": 8.7}, "spread_in_decades": 0.5}]}, {"of": "Backwards from the path's end over the saddle. The molecule can desorb instead, so this doesn't rank gases by how readily they react.", "rates": [{"celsius": 25, "log10_per_second": {"r²SCAN+rVV10": 9.7, "HSE06-D3(BJ)": 9.8, "rev-vdW-DF2": 9.3, "RPBE": 8.4}, "spread_in_decades": 0.5}, {"celsius": 250, "log10_per_second": {"r²SCAN+rVV10": 10.9, "HSE06-D3(BJ)": 10.9, "rev-vdW-DF2": 10.6, "RPBE": 10.1}, "spread_in_decades": 0.3}, {"celsius": 600, "log10_per_second": {"r²SCAN+rVV10": 11.5, "HSE06-D3(BJ)": 11.5, "rev-vdW-DF2": 11.3, "RPBE": 11.0}, "spread_in_decades": 0.2}]}]}, "notes": ["In the potential, 1 of the 3 paths that were found reached the product with no saddle."], "states": {"about": "All of these are r²SCAN+rVV10's, unless a key names another method. An atom's number is its place in the cell, and a bonded neighbour is any atom within about 1.3 times the sum of the covalent radii, which at a saddle can be a mere contact. Energies count from the surface before the step, with any arriving gas far away. An imaginary wavenumber is from DFT's curvature along a direction that the optimiser's model gave, so its size is roughly a lower limit. Stiff vibrations are the harmonic ones above 1300 cm⁻¹, of the atoms around the reacting bonds alone. A slab's gap and edges are those of the whole thin slab at its k-points, surface states and underside included, so they aren't the material's own. Where a molecule has no bound empty level, its LUMO is a state of its box. The dipole is the whole cell's, and is positive where its positive end is on top. Bader's charges are from VASP's smooth valence density, in basins that critic2 found, and in tests lay up to 0.23 e from those of our DFT code (about 6% of Si's, and 10% of H's). ", "in_order": [{"state": "the surface before the step", "is": "a minimum", "lengths_Å": {"O141–Al111": 2.18, "O141–Al131": 1.87, "O141–Al136": 1.97}, "stiff_vibrations_per_cm": [3309], "bonded_neighbours_Å": {"Al111": "O99 1.81, O129 1.83, O101 1.87, O124 1.93, O106 2.01, O141 2.18", "Al131": "O146 1.81, O101 1.84, O121 1.85, O141 1.87, O126 1.91", "Al136": "O147 1.77, O130 1.83, O106 1.85, O124 1.91, O141 1.97", "O141": "H152 0.99, Al131 1.87, Al136 1.97, Al111 2.18"}, "bader_charges_e": {"Al111": 2.51, "Al131": 2.5, "Al136": 2.5, "O141": -1.55}, "gap_eV": {"r²SCAN+rVV10": 4.72, "HSE06-D3(BJ)": 5.72}, "band_edges_from_the_vacuum_eV": {"r²SCAN+rVV10": {"highest_filled": -6.79, "lowest_empty": -2.07}, "HSE06-D3(BJ)": {"highest_filled": -7.6, "lowest_empty": -1.88}}, "dipole_e_Å": -0.2}, {"state": "the arriving gas", "is": "a molecule of HF", "lengths_Å": {"F153–H154": 0.92}, "stiff_vibrations_per_cm": [4055], "bonded_neighbours_Å": {"F153": "H154 0.92", "H154": "F153 0.92"}, "bader_charges_e": {"F153": -0.77, "H154": 0.77}, "homo_lumo_gap_eV": {"r²SCAN+rVV10": 9.72, "HSE06-D3(BJ)": 10.73}}, {"state": "the path's start", "is": "a minimum", "energy_eV": -1.55, "lengths_Å": {"Al136–F153": 1.84, "O141–H154": 2.61, "F153–H154": 1.11, "O141–Al111": 2.14, "O141–Al131": 1.84, "O141–Al136": 2.02}, "stiff_vibrations_per_cm": [1314, 1590, 3713], "bonded_neighbours_Å": {"Al111": "O99 1.83, O129 1.87, O101 1.89, O124 1.91, O106 1.95, O141 2.14", "Al131": "O146 1.82, O101 1.83, O141 1.84, O121 1.85, O126 1.88", "Al136": "O147 1.78, O130 1.86, O106 1.99, O124 1.99, O141 2.02, F153 1.84", "O141": "H152 0.97, Al131 1.84, Al136 2.02, Al111 2.14", "F153": "H154 1.11, Al136 1.84", "H154": "F153 1.11, F151 1.20"}, "bader_charges_e": {"Al111": 2.51, "Al131": 2.5, "Al136": 2.52, "O141": -1.51, "F153": -0.82, "H154": 0.75, "sum over the atoms from the gas": -0.07}, "gap_eV": {"r²SCAN+rVV10": 4.76, "HSE06-D3(BJ)": 5.75}, "dipole_e_Å": -0.09, "other_bonds_since_the_reactants": "F151–H154 formed"}, {"state": "the saddle", "is": "a saddle", "energy_eV": -0.45, "lengths_Å": {"Al136–F153": 1.84, "O141–H154": 1.32, "F153–H154": 1.08, "O141–Al111": 2.68, "O141–Al131": 1.85, "O141–Al136": 2.4}, "angles_deg": {"H154–F153–Al136": 84, "O141–Al136–F153": 65, "F153–H154–O141": 149, "Al111–O141–H154": 118, "Al131–O141–H154": 155, "Al136–O141–H154": 58}, "imaginary_wavenumber_per_cm": 305, "stiff_vibrations_per_cm": [1356, 1906, 3440], "bonded_neighbours_Å": {"Al111": "O99 1.78, O129 1.83, O101 1.87, O124 1.90, O106 1.97", "Al131": "O146 1.82, O141 1.85, O121 1.86, O101 1.86, O126 1.89", "Al136": "O147 1.78, O130 1.79, O124 1.93, O106 1.94, O141 2.40, F153 1.84", "O141": "H152 0.99, Al131 1.85, Al136 2.40", "F153": "H154 1.08, Al136 1.84", "H154": "F153 1.08"}, "bader_charges_e": {"Al111": 2.5, "Al131": 2.5, "Al136": 2.51, "O141": -1.46, "F153": -0.81, "H154": 0.72}, "gap_eV": {"r²SCAN+rVV10": 4.7, "HSE06-D3(BJ)": 5.69}, "dipole_e_Å": -0.29}, {"state": "the path's end", "is": "a minimum", "energy_eV": -0.68, "lengths_Å": {"Al136–F153": 1.69, "O141–H154": 0.98, "F153–H154": 2.01, "O141–Al111": 2.97, "O141–Al131": 1.89, "O141–Al136": 2.64}, "stiff_vibrations_per_cm": [1607, 2872, 3473], "bonded_neighbours_Å": {"Al111": "O99 1.77, O129 1.83, O101 1.88, O124 1.89, O106 1.94", "Al131": "O146 1.80, O121 1.86, O126 1.86, O101 1.86, O141 1.89", "Al136": "F153 1.69, O130 1.78, O147 1.80, O124 1.97, O106 2.07", "O141": "H154 0.98, H152 1.02, Al131 1.89", "F153": "Al136 1.69", "H154": "O141 0.98"}, "bader_charges_e": {"Al111": 2.5, "Al131": 2.5, "Al136": 2.5, "O141": -1.45, "F153": -0.85, "H154": 0.69}, "gap_eV": {"r²SCAN+rVV10": 4.67, "HSE06-D3(BJ)": 5.67}, "dipole_e_Å": -0.35}, {"state": "the surface after the step", "is": "a minimum", "lengths_Å": {"Al136–F153": 1.65}, "bonded_neighbours_Å": {"Al111": "O99 1.78, O129 1.84, O106 1.88, O124 1.90, O101 1.94", "Al131": "O146 1.75, O121 1.78, O126 1.78, O101 1.82", "Al136": "F153 1.65, O147 1.78, O130 1.80, O124 1.96", "F153": "Al136 1.65"}, "bader_charges_e": {"Al111": 2.49, "Al131": 2.45, "Al136": 2.49, "F153": -0.85}, "gap_eV": {"r²SCAN+rVV10": 3.98, "HSE06-D3(BJ)": 5.13}, "band_edges_from_the_vacuum_eV": {"r²SCAN+rVV10": {"highest_filled": -7.47, "lowest_empty": -3.49}, "HSE06-D3(BJ)": {"highest_filled": -8.3, "lowest_empty": -3.17}}, "dipole_e_Å": -0.71, "other_bonds_since_the_reactants": "O106–Al136 parted"}, {"state": "the leaving gas", "is": "a molecule of H₂O", "lengths_Å": {"O141–H154": 0.96}, "stiff_vibrations_per_cm": [1636, 3784, 3887], "bonded_neighbours_Å": {"O141": "H154 0.96, H152 0.96", "H154": "O141 0.96"}, "bader_charges_e": {"O141": -1.24, "H154": 0.62}, "homo_lumo_gap_eV": {"r²SCAN+rVV10": 7.19, "HSE06-D3(BJ)": 7.96}}]}, "structures": {"about": "Positions in Å of the reacting groups and the atoms that hold them, with the vacuum along +z. The minima and saddles are r²SCAN+rVV10's. The slab is periodic in its plane, so two bonded atoms may be printed a cell apart.", "the path's start": "O99 0.66 2.80 11.55; O101 2.36 0.96 12.86; O106 2.75 3.59 12.94; Al111 1.22 2.41 13.24; O121 4.70 1.78 14.08; O124 0.56 4.02 14.04; O126 3.97 -0.72 14.04; O129 -0.19 1.53 14.10; O130 2.20 6.09 14.04; Al131 3.14 0.89 14.52; Al136 2.39 4.38 14.73; O141 2.25 2.40 15.11; O146 1.75 -0.18 14.99; O147 4.15 4.33 14.99; F151 -0.17 3.22 16.42; H152 1.58 2.17 15.77; F153 1.66 4.60 16.40; H154 0.73 4.02 16.47", "the saddle": "O99 0.65 2.82 11.52; O101 2.36 1.00 12.91; O106 2.74 3.57 12.96; Al111 1.17 2.41 13.18; O121 4.69 1.78 14.10; O124 0.63 3.99 14.11; O126 3.97 -0.72 14.07; O129 -0.17 1.51 14.05; O130 2.21 6.12 14.01; Al131 3.14 0.88 14.60; Al136 2.42 4.46 14.65; O141 2.36 2.26 15.58; O146 1.73 -0.20 14.99; O147 4.17 4.31 14.94; F151 -0.16 2.77 16.42; H152 1.45 1.99 15.87; F153 2.11 4.39 16.46; H154 2.35 3.34 16.34", "the path's end": "O99 0.65 2.82 11.51; O101 2.37 1.01 12.92; O106 2.73 3.57 12.97; Al111 1.17 2.43 13.16; O121 4.68 1.77 14.11; O124 0.63 3.98 14.10; O126 3.97 -0.73 14.06; O129 -0.16 1.51 14.03; O130 2.21 6.15 13.97; Al131 3.15 0.84 14.60; Al136 2.39 4.56 14.76; O141 2.49 2.14 15.80; O146 1.73 -0.20 14.98; O147 4.15 4.28 14.97; F151 -0.02 2.68 16.37; H152 1.54 2.23 16.14; F153 2.00 4.61 16.40; H154 3.01 2.88 16.20"}, "notes_on_the_results": {"doubts": ["Another proposed path, which might be lower, came to nothing in DFT. It reacted in another way first."]}, "run_times": ["search for the lowest product with the learned potential PET-MAD and D3(BJ), 2 runs (152 to 154 atoms): 399 to 508 s each on 16 vCPUs (AMD EPYC).", "r²SCAN+rVV10 relaxation in VASP, with the learned potential PET-MAD choosing the steps, 11 runs (150 to 154 atoms): 299 to 771 s each on 32 vCPUs (AMD EPYC, Intel Xeon).", "r²SCAN+rVV10 single point in VASP, after a rough start in RPBE, 14 runs (150 to 154 atoms): 196 to 422 s each on 32 vCPUs (AMD EPYC, Intel Xeon).", "r²SCAN+rVV10 relaxation of a molecule in VASP, with the learned potential PET-MAD choosing the steps, 2 runs (2 to 3 atoms): 76 to 112 s each on 8 vCPUs (AMD EPYC).", "r²SCAN+rVV10 single point of a molecule in VASP, after a rough start in RPBE, 2 runs (2 to 3 atoms): 73 to 94 s each on 8 vCPUs (AMD EPYC, Intel Xeon).", "relaxations with the learned potential PET-MAD and D3(BJ), 2 runs (151 to 152 atoms): 164 to 327 s each on 8 vCPUs (AMD EPYC, Intel Xeon).", "search for the step's paths with the learned potential PET-MAD and D3(BJ) (154 atoms): 3,586 s on 16 vCPUs (AMD EPYC).", "starts for a second search with the learned potential PET-MAD and D3(BJ) (154 atoms): 458 s on 8 vCPUs (AMD EPYC).", "searches for saddles and their ends with a learned potential, and not DFT (154 atoms): 48 s on one shared H100.", "single points on a second search's paths with the learned potential PET-MAD and D3(BJ) (154 atoms): 151 s on 4 vCPUs (Intel Xeon).", "r²SCAN+rVV10 search for saddles and their ends in VASP, with the learned potential PET-MAD choosing the steps (154 atoms): 17,604 s on 32 vCPUs (Intel Xeon).", "first guesses at the step's saddles with the learned potential PET-MAD and D3(BJ) (154 atoms): 347 s on 16 vCPUs (AMD EPYC).", "relaxations with a learned potential, and not DFT (151 atoms): 24 s on one shared H100.", "checks of the proposed structures with the learned potential PET-MAD and D3(BJ) (154 atoms): 57 s on 8 vCPUs (Intel Xeon).", "rev-vdW-DF2 single point in VASP, after a rough start in RPBE, 6 runs (151 to 154 atoms): 200 to 286 s each on 16 vCPUs (AMD EPYC, Intel Xeon).", "RPBE single point in VASP, after a rough start in RPBE, 6 runs (151 to 154 atoms): 160 to 535 s each on 16 vCPUs (AMD EPYC, Intel Xeon).", "HSE06-D3(BJ) single point in VASP, after a rough start in RPBE, 6 runs (151 to 154 atoms): 508 to 922 s each on 32 vCPUs (AMD EPYC, Intel Xeon).", "rev-vdW-DF2 single point of a molecule in VASP, after a rough start in RPBE, 2 runs (2 to 3 atoms): 33 to 34 s each on 8 vCPUs (AMD EPYC).", "RPBE single point of a molecule in VASP, after a rough start in RPBE, 2 runs (2 to 3 atoms): 20 to 22 s each on 8 vCPUs (AMD EPYC).", "HSE06-D3(BJ) single point of a molecule in VASP, after a rough start in RPBE, 2 runs (2 to 3 atoms): 24 to 30 s each on 8 vCPUs (AMD EPYC).", "r²SCAN+rVV10 force constants by finite differences in VASP, 5 runs (151 to 154 atoms): 6,710 to 11,942 s each on 32 vCPUs (AMD EPYC, Intel Xeon).", "r²SCAN+rVV10 force constants by finite differences in VASP, 2 runs (2 to 3 atoms): 263 to 352 s each on 8 vCPUs (AMD EPYC)."]}